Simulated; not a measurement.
{"formula": "Pb2PdCl6", "space_group": "P2_1/c", "property": "infrared spectrum", "method": {"name": "r²SCAN+rVV10, from the harmonic vibrations at Γ and the Born charges, with the response to a field in r²SCAN", "program": "dft", "known_error": "In our tests of r²SCAN on 200 measured infrared and Raman lines of 41 crystals, half of the frequencies were within 1.6% and nine in ten within 7%, soft ones worst, but no intensity was compared with a measurement."}, "notes": ["By symmetry, the optical modes are 12Ag + 12Bg, seen in Raman spectra alone; and 14Au + 13Bu, seen in infrared spectra alone.", "Only a few kinds of bond are examined in naming a mode's motion, so it may also stretch others.", "The lines are at their harmonic, transverse frequencies. Stability away from Γ wasn't calculated. Intensities are areas, averaged over directions and for a mole of the formula as it's written. A relative one has the largest as 100, and is null where symmetry forbids the line. Brackets give the direction of the field that is absorbed. Only the main shares of the kinetic energy are given.", "The values leave out spin–orbit coupling.", "The remaining notes are on the crystal's structure and ground state.", "In our tests on compounds of Rh, Ir, Pd, Pt or Au with oxygen or a halogen, the gap in r²SCAN+rVV10 was typically 30 to 50% narrower than HSE06's, which may itself be too wide."], "caution": "Some of these results are doubtful; see the notes after them.", "values": {"infrared_active_lines": 27, "strongest_line_cm-1": 149, "its_intensity_km_per_mol": 202, "total_intensity_km_per_mol": 1611, "highest_polar_longitudinal_frequency_cm-1": 332, "lines": [{"frequency_cm-1": 34, "symmetry": "Ag", "relative_intensity": null, "raman_active": true, "kinetic_energy": "Pb 97%"}, {"frequency_cm-1": 36, "symmetry": "Bg", "relative_intensity": null, "raman_active": true, "kinetic_energy": "Pb 98%"}, {"frequency_cm-1": 41, "symmetry": "Au (∥ b)", "relative_intensity": 9, "raman_active": false, "kinetic_energy": "Pb 78%, Cl 15%"}, {"frequency_cm-1": 44, "symmetry": "Ag", "relative_intensity": null, "raman_active": true, "kinetic_energy": "Pb 95%"}, {"frequency_cm-1": 45, "symmetry": "Bu (⊥ b)", "relative_intensity": 76, "raman_active": false, "kinetic_energy": "Pb 65%, Cl 18%, Pd 17%"}, {"frequency_cm-1": 46, "symmetry": "Au (∥ b)", "relative_intensity": 5, "raman_active": false, "kinetic_energy": "Cl 50%, Pb 39%"}, {"frequency_cm-1": 50, "symmetry": "Bg", "relative_intensity": null, "raman_active": true, "kinetic_energy": "Pb 94%"}, {"frequency_cm-1": 57, "symmetry": "Bu (⊥ b)", "relative_intensity": 79, "raman_active": false, "kinetic_energy": "Pb 42%, Cl 31%, Pd 28%", "motion": "shifts PdCl₄ groups"}, {"frequency_cm-1": 58, "symmetry": "Au (∥ b)", "relative_intensity": 48, "raman_active": false, "kinetic_energy": "Pd 37%, Cl 33%, Pb 30%", "motion": "shifts PdCl₄ groups"}, {"frequency_cm-1": 63, "symmetry": "Ag", "relative_intensity": null, "raman_active": true, "kinetic_energy": "Cl 97%"}, {"frequency_cm-1": 64, "symmetry": "Bg", "relative_intensity": null, "raman_active": true, "kinetic_energy": "Cl 81%, Pb 19%", "motion": "turns PdCl₄ groups"}, {"frequency_cm-1": 68, "symmetry": "Bu (⊥ b)", "relative_intensity": 26, "raman_active": false, "kinetic_energy": "Pb 53%, Pd 27%, Cl 20%"}, {"frequency_cm-1": 69, "symmetry": "Au (∥ b)", "relative_intensity": 14, "raman_active": false, "kinetic_energy": "Cl 44%, Pb 29%, Pd 27%"}, {"frequency_cm-1": 78, "symmetry": "Bu (⊥ b)", "relative_intensity": 1, "raman_active": false, "kinetic_energy": "Pd 47%, Cl 39%", "motion": "shifts PdCl₄ groups"}, {"frequency_cm-1": 81, "symmetry": "Ag", "relative_intensity": null, "raman_active": true, "kinetic_energy": "Cl 90%", "motion": "turns PdCl₄ groups"}, {"frequency_cm-1": 84, "symmetry": "Au (∥ b)", "relative_intensity": 7, "raman_active": false, "kinetic_energy": "Cl 54%, Pb 35%"}, {"frequency_cm-1": 89, "symmetry": "Bg", "relative_intensity": null, "raman_active": true, "kinetic_energy": "Pb 81%, Cl 19%"}, {"frequency_cm-1": 93, "symmetry": "Au (∥ b)", "relative_intensity": 2, "raman_active": false, "kinetic_energy": "Pd 54%, Cl 27%, Pb 19%", "motion": "shifts PdCl₄ groups"}, {"frequency_cm-1": 94, "symmetry": "Ag", "relative_intensity": null, "raman_active": true, "kinetic_energy": "Pb 86%"}, {"frequency_cm-1": 107, "symmetry": "Bu (⊥ b)", "relative_intensity": 35, "raman_active": false, "kinetic_energy": "Cl 86%"}, {"frequency_cm-1": 112, "symmetry": "Au (∥ b)", "relative_intensity": 10, "raman_active": false, "kinetic_energy": "Cl 91%", "motion": "bends PdCl₄ groups"}, {"frequency_cm-1": 113, "symmetry": "Ag", "relative_intensity": null, "raman_active": true, "kinetic_energy": "Cl 96%", "motion": "turns PdCl₄ groups"}, {"frequency_cm-1": 115, "symmetry": "Bg", "relative_intensity": null, "raman_active": true, "kinetic_energy": "Cl 99%", "motion": "turns PdCl₄ groups"}, {"frequency_cm-1": 123, "symmetry": "Bu (⊥ b)", "relative_intensity": 4, "raman_active": false, "kinetic_energy": "Cl 96%", "motion": "bends PdCl₄ groups"}, {"frequency_cm-1": 123, "symmetry": "Bg", "relative_intensity": null, "raman_active": true, "kinetic_energy": "Cl 98%", "motion": "turns PdCl₄ groups"}, {"frequency_cm-1": 125, "symmetry": "Bg", "relative_intensity": null, "raman_active": true, "kinetic_energy": "Cl 98%", "motion": "turns PdCl₄ groups"}, {"frequency_cm-1": 134, "symmetry": "Ag", "relative_intensity": null, "raman_active": true, "kinetic_energy": "Cl 100%", "motion": "turns PdCl₄ groups"}, {"frequency_cm-1": 136, "symmetry": "Bu (⊥ b)", "relative_intensity": 28, "raman_active": false, "kinetic_energy": "Cl 64%, Pd 35%", "motion": "bends PdCl₄ groups"}, {"frequency_cm-1": 138, "symmetry": "Au (∥ b)", "relative_intensity": 0, "raman_active": false, "kinetic_energy": "Cl 71%, Pd 26%", "motion": "bends PdCl₄ groups"}, {"frequency_cm-1": 149, "symmetry": "Bu (⊥ b)", "relative_intensity": 100, "raman_active": false, "kinetic_energy": "Cl 90%", "motion": "stretches Pb–Cl"}, {"frequency_cm-1": 150, "symmetry": "Au (∥ b)", "relative_intensity": 99, "raman_active": false, "kinetic_energy": "Cl 85%", "motion": "stretches Pb–Cl"}, {"frequency_cm-1": 157, "symmetry": "Bg", "relative_intensity": null, "raman_active": true, "kinetic_energy": "Cl 99%", "motion": "stretches Pb–Cl"}, {"frequency_cm-1": 165, "symmetry": "Ag", "relative_intensity": null, "raman_active": true, "kinetic_energy": "Cl 96%", "motion": "stretches Pb–Cl"}, {"frequency_cm-1": 167, "symmetry": "Bu (⊥ b)", "relative_intensity": 77, "raman_active": false, "kinetic_energy": "Cl 86%", "motion": "bends PdCl₄ groups"}, {"frequency_cm-1": 174, "symmetry": "Au (∥ b)", "relative_intensity": 0, "raman_active": false, "kinetic_energy": "Cl 91%", "motion": "bends PdCl₄ groups"}, {"frequency_cm-1": 177, "symmetry": "Bg", "relative_intensity": null, "raman_active": true, "kinetic_energy": "Cl 100%", "motion": "bends PdCl₄ groups"}, {"frequency_cm-1": 193, "symmetry": "Au (∥ b)", "relative_intensity": 0, "raman_active": false, "kinetic_energy": "Cl 96%", "motion": "stretches Pb–Cl"}, {"frequency_cm-1": 196, "symmetry": "Ag", "relative_intensity": null, "raman_active": true, "kinetic_energy": "Cl 99%", "motion": "stretches Pb–Cl"}, {"frequency_cm-1": 197, "symmetry": "Ag", "relative_intensity": null, "raman_active": true, "kinetic_energy": "Cl 100%", "motion": "stretches Pb–Cl"}, {"frequency_cm-1": 200, "symmetry": "Bu (⊥ b)", "relative_intensity": 3, "raman_active": false, "kinetic_energy": "Cl 94%", "motion": "bends PdCl₄ groups"}, {"frequency_cm-1": 206, "symmetry": "Au (∥ b)", "relative_intensity": 2, "raman_active": false, "kinetic_energy": "Cl 97%", "motion": "bends PdCl₄ groups"}, {"frequency_cm-1": 217, "symmetry": "Bu (⊥ b)", "relative_intensity": 75, "raman_active": false, "kinetic_energy": "Cl 98%", "motion": "stretches Pb–Cl"}, {"frequency_cm-1": 233, "symmetry": "Bg", "relative_intensity": null, "raman_active": true, "kinetic_energy": "Cl 99%", "motion": "stretches Pb–Cl"}, {"frequency_cm-1": 265, "symmetry": "Ag", "relative_intensity": null, "raman_active": true, "kinetic_energy": "Cl 100%", "motion": "stretches Pd–Cl antisymmetrically"}, {"frequency_cm-1": 267, "symmetry": "Bg", "relative_intensity": null, "raman_active": true, "kinetic_energy": "Cl 100%", "motion": "stretches Pd–Cl antisymmetrically"}, {"frequency_cm-1": 286, "symmetry": "Ag", "relative_intensity": null, "raman_active": true, "kinetic_energy": "Cl 100%", "motion": "stretches Pd–Cl symmetrically"}, {"frequency_cm-1": 301, "symmetry": "Bg", "relative_intensity": null, "raman_active": true, "kinetic_energy": "Cl 100%", "motion": "stretches Pd–Cl symmetrically"}, {"frequency_cm-1": 316, "symmetry": "Au (∥ b)", "relative_intensity": 16, "raman_active": false, "kinetic_energy": "Cl 59%, Pd 41%", "motion": "stretches Pd–Cl antisymmetrically"}, {"frequency_cm-1": 318, "symmetry": "Bu (⊥ b)", "relative_intensity": 23, "raman_active": false, "kinetic_energy": "Cl 59%, Pd 41%", "motion": "stretches Pd–Cl antisymmetrically"}, {"frequency_cm-1": 321, "symmetry": "Au (∥ b)", "relative_intensity": 29, "raman_active": false, "kinetic_energy": "Cl 58%, Pd 42%", "motion": "stretches Pd–Cl antisymmetrically"}, {"frequency_cm-1": 328, "symmetry": "Bu (⊥ b)", "relative_intensity": 25, "raman_active": false, "kinetic_energy": "Cl 60%, Pd 40%", "motion": "stretches Pd–Cl antisymmetrically"}]}, "structure": {"cell": {"a": 8.964, "b": 6.192, "c": 8.146, "beta": 90.85}, "sites": [["Pb", "4e", 0.2785, 0.0508, 0.6208], ["Pd", "2a", 0, 0, 0], ["Cl", "4e", 0.0487, 0.1923, 0.3483], ["Cl", "4e", 0.2457, 0.6106, 0.4717], ["Cl", "4e", 0.4385, 0.1369, 0.3282]], "relaxed_in": "r²SCAN+rVV10", "starting_structure": "a calculated one from the Materials Project"}, "ground_state": {"method": "r²SCAN+rVV10", "program": "dft", "energy_above_hull_meV_per_atom": 4, "magnetic_order": "none"}, "notes_on_the_results": {"notes": ["The second strongest line, at 150 cm⁻¹, is 99% as strong as the strongest, so a small error could make them change places.", "The Born charges, as means over directions and each element's atoms, are 3.68 for Pb, 0.92 for Pd and −1.38 for Cl. A line's dipole needn't follow from the mean Born charges, since their principal values run from −0.16 to 1.51 for Pd and from −2.80 to −0.52 for Cl."]}, "run_times": {"this_property": ["r²SCAN+rVV10 finite-difference Γ-point phonons with their ground state (18 atoms, 36 k-points): 3.0 min on 16 vCPUs (Intel Xeon).", "r²SCAN DFPT permittivity and Born charges with their ground state (18 atoms, 36 k-points, further k-points of its own for the field's response): 37 s on 16 vCPUs (AMD EPYC).", "Together these used 57 vCPU-minutes."]}}